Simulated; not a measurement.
{"formula": "LiMnNp2O8", "space_group": "Cmmm", "property": "relaxed structure and formation energy", "method": {"name": "r²SCAN+U (U = 1.7 eV on Mn and 1 eV on Np)", "program": "dft", "known_error": "On 18 oxides and halides of Np and Pu in our tests, each left out of the fit of its elements' energies, it missed measured formation enthalpies by 0.04 eV per atom on average, but, partly against estimated enthalpies, it put some halides 0.05 to 0.27 too low."}, "notes": ["A learned potential took the relaxation's first steps, and DFT finished it. No distortion of lower symmetry was looked for, except any that an order of spins or orbitals brings, so the crystal may be unstable against one.", "The values with spin–orbit coupling rest on a further run, with no atom moved and the spins started along c. All the others leave it out.", "The hull is built from a list of measured and predicted phases of these elements, in the same method. Most of those were relaxed by a learned potential and then loosely by DFT, which in a few left the potential's cell as it was.", "The energies of the metals with a U, and of O₂, F₂ and Cl₂, each have a shift that is fitted to measured formation enthalpies.", "A label such as O1 counts that element's sites, in the structure's order.", "The formation energy is relative to bcc Li, Mn's fitted energy, Np's fitted energy and O₂'s fitted energy.", "Our list of phases has no other structure of this formula, so none was compared.", "The moments on neptunium are the spins alone, without the orbital moment, which opposes the spin and is usually as large or larger. The real moments on neptunium, and their order, may be quite different, or they may vanish.", "Neptunium has no stable isotope, so this crystal is radioactive.", "Its gap is called direct or indirect in the zone of the magnetic cell, which is twice as large as the crystal's primitive cell and folds its bands.", "The formation energy isn't corrected for spin–orbit coupling.", "In our tests on oxides, the gap in r²SCAN with a U missed measured ones by 0.5 eV on average, and was about as often too wide as too narrow.", "r²SCAN+U can choose the wrong magnetic order, or give one to a crystal that really has none."], "caution": "Some of these results are doubtful; see the notes after them.", "structure": {"cell": {"a": 6.471, "b": 6.436, "c": 6.971}, "sites": [["Li", "2a", 0, 0, 0], ["Mn", "2d", 0, 0, 0.5], ["Np", "4l", 0, 0.5, 0.2459], ["O", "4i", 0, 0.3069, 0], ["O", "4j", 0, 0.2902, 0.5], ["O", "8o", 0.2061, 0, 0.2619]], "relaxed_in": "r²SCAN+U (U = 1.7 eV on Mn and 1 eV on Np)", "before_relaxation": {"source": "a calculated one from the Alexandria database", "space_group": "Cmmm", "cell": {"a": 6.642, "b": 6.788, "c": 6.932}, "sites": [["Li", "2a", 0, 0, 0], ["Mn", "2d", 0, 0, 0.5], ["Np", "4l", 0, 0.5, 0.2478], ["O", "4i", 0, 0.3155, 0], ["O", "4j", 0, 0.3105, 0.5], ["O", "8o", 0.2133, 0, 0.2537]]}}, "values": {"formation_energy_eV_per_atom": -2.607, "energy_above_hull_meV_per_atom": 73, "band_gap_eV": 1.05, "gap_is_direct": false, "least_direct_gap_eV": 1.07, "density_g_per_cm3": 7.6, "volume_Å3_per_atom": 12.1, "magnetic_order": "antiferromagnetic", "kind_of_order_is_decided_in_this_method": true, "net_moment_μB_per_formula_unit": 0.0, "band_gap_with_spin_orbit_eV": 1.0, "dimensions_of_bonding": 3, "is_polar": false, "nearest_neighbours_Å": {"Mn–O": 1.87, "Np–O": 1.91, "Li–O": 1.98}, "neighbours": {"Li": "6 O (2 at 1.98 and 4 at 2.26 Å, the nearest two 180° apart) [LiO₆ octahedron, uneven bonds, angles 72 to 108°]", "Mn": "6 O (2 at 1.87 and 4 at 2.13 Å, the nearest two 180° apart) [MnO₆ octahedron, uneven bonds, angles 78 to 102°]", "Np": "6 O (2 at 1.91, 2 at 2.12 and 2 at 2.23 Å) [NpO₆ octahedron, uneven bonds, angles 72 to 107°]", "O1": "1 Li at 1.98 Å and 2 Np at 2.12 Å", "O2": "1 Mn at 1.87 Å and 2 Np at 2.23 Å", "O3": "1 Np at 1.91 Å, 1 Mn at 2.13 Å and 1 Li at 2.26 Å"}, "shortest_distances_of_other_pairs_Å": {"Np–Np": 3.43, "Li–Mn": 3.49, "Li–Np": 3.65, "Mn–Np": 3.67}, "lowest_mixture_of_other_formulas": [{"formula": "Li4Mn5O12", "space_group": "C2/c", "share_of_atoms": 0.35, "formation_energy_eV_per_atom": -2.07, "structure_is_from": "the Materials Project"}, {"formula": "NpO3", "space_group": "I4/mcm", "share_of_atoms": 0.3, "formation_energy_eV_per_atom": -2.846, "structure_is_by_analogy": true}, {"formula": "Np2O5", "space_group": "C2/c", "share_of_atoms": 0.292, "formation_energy_eV_per_atom": -3.232, "structure_is_from": "the Materials Project"}, {"formula": "Li2NpO4", "space_group": "Pnma", "share_of_atoms": 0.058, "formation_energy_eV_per_atom": -2.728, "structure_is_by_analogy": true}], "energy_above_that_mixture_meV_per_atom": 73}, "notes_on_the_results": {"notes": ["Through its 6 O, Li shares edges with 2 Mn, and corners with 8 Np. Through its 6 O, Mn shares edges with 2 Li, and corners with 8 Np. Through its 6 O, Np shares edges with 2 Np, and corners with 4 Li and 4 Mn.", "Occupations of the d and f shells' natural orbitals, out of 1 for each spin, with U = 1.7 eV on Mn and 1 eV on Np: Mn, majority 0.99 × 3, 0.97, 0.45 and minority 0.24, 0.13, 0.09, 0.08, 0.04; Np, majority 1.00, 0.52, 0.31, 0.26, 0.17, 0.13, 0.10 and minority 0.40, 0.23, 0.19, 0.15, 0.10, 0.09, 0.01. These 5f orbitals are found without spin–orbit coupling, which would mix them, so the real states are combinations of them.", "The electrons with a U may settle in several states, and this is the lowest that a search found in this cell."]}, "run_times": {"relaxation_and_ground_state": ["The learned potential PET-OMat, first guess at the structure, which DFT may not use (12 atoms): 10 s on 4 vCPUs (AMD EPYC).", "r²SCAN+U single point, 16 runs (spin-polarised): from 17 s (24 atoms, 16 k-points, light settings) to 1.7 min (12 atoms, 256 k-points) on 4 vCPUs (Intel Xeon), summing to 12 min.", "r²SCAN+U single point, 4 runs (spin-polarised): from 17 s (24 atoms, 48 k-points, light settings) to 44 s (12 atoms, 72 k-points) on 16 vCPUs (Intel Xeon), summing to 1.8 min.", "r²SCAN+U search for the lowest filling of the orbitals, 2 runs (spin-polarised, light settings): 16 s (24 atoms, 16 k-points) and 39 s (12 atoms, 3×3×3 k-mesh) on 4 vCPUs (Intel Xeon).", "r²SCAN+U relaxation (12 atoms, 256 k-points, spin-polarised, 11 steps): 2.1 min on 16 vCPUs (Intel Xeon).", "r²SCAN+U single point with band energies, 3 runs (24 atoms, 128 k-points, spin-polarised): from 23 s (bands at 10 k-points) to 52 s (bands at 63 k-points) on 16 vCPUs (Intel Xeon), summing to 1.8 min.", "r²SCAN+U single point with band energies (24 atoms, 18 k-points, bands at 11 k-points, spin-polarised): 61 s on 4 vCPUs (Intel Xeon).", "r²SCAN+U+SOC single point with band energies (24 atoms, 18 k-points, bands at 11 k-points): 2.7 min on 16 vCPUs (Intel Xeon).", "Together these used 3.2 vCPU-hours."]}}